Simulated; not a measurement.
{"formula": "Cs4Ge(P2S6)2", "space_group": "C2/c", "property": "orbital make-up of the electronic states", "method": {"name": "r²SCAN+rVV10, with Löwdin's projections of the states", "program": "our DFT code", "known_error": "In our tests on 61 crystals, our DFT code and VASP agreed within 0.05 eV on a centre and 1 point on a share nine times in ten, but another choice of orbitals often changes a share by 10 to 60% of itself, and typically moves a centre by 0.1 eV, or by 0.3 for an early metal's d and 0.7 for a metal's p."}, "notes": ["Our DFT code projects the states on free atoms' orbitals, made orthogonal by Löwdin's method, and our own script averages over energy, so counts and shares are approximate.", "A shell's centre is the mean energy of the middle 80% of its filled states, over all its element's atoms, and its marks are the means around their 10% and 90% points. Its count includes its share of the bonds, so a formally empty shell has one too.", "Energies are from the valence-band top, and states are counted down to −17 eV. A shell may have gaps between its marks, so its centre is a mean and needn't be a level. Weight in a distant band can pull a mark far out, and the centre too.", "The shares of the highest filled and the lowest empty state are means over any states that are degenerate with them. Those within 0.3 eV can differ, since a flatter band nearby can outweigh that state.", "The rest of the states lies in shells that aren't named, such as most elements' outer s, or in no orbital, as between the atoms. Most metals' empty p shells aren't projected on, so their neighbours' counts and shares take in part of that weight.", "The empty d shell of Cs isn't projected on, so the other atoms' shares take in part of that weight.", "These states are calculated without spin–orbit coupling, which would split Cs 5p.", "The remaining notes are on the crystal's structure and ground state.", "The gap in r²SCAN+rVV10 is typically 20 to 30% too narrow, by our tests."], "structure": {"cell": {"a": 12.556, "b": 8.243, "c": 24.201, "beta": 101.78}, "sites": [["Cs", "8f", 0.0923, 0.0553, 0.1881], ["Cs", "8f", 0.1907, 0.4873, 0.551], ["Ge", "4e", 0, 0.5008, 0.25], ["P", "8f", 0.0839, 0.3156, 0.869], ["P", "8f", 0.1449, 0.4282, 0.3854], ["S", "8f", 0.0471, 0.2952, 0.4211], ["S", "8f", 0.0576, 0.2259, 0.9401], ["S", "8f", 0.0708, 0.3709, 0.6851], ["S", "8f", 0.1382, 0.3514, 0.2976], ["S", "8f", 0.1746, 0.1934, 0.8249], ["S", "8f", 0.201, 0.0593, 0.5766]], "relaxed_in": "r²SCAN+rVV10", "starting_structure": "a calculated one from the Materials Project"}, "values": {"filled_shells": {"Cs 5p": {"electrons_per_atom": 6.0, "centre_eV": -7.1, "lower_mark_eV": -7.6, "upper_mark_eV": -6.6}, "Ge 4s": {"electrons_per_atom": 1.2, "centre_eV": -10.28, "lower_mark_eV": -15.1, "upper_mark_eV": -6.3}, "Ge 4p": {"electrons_per_atom": 2.2, "centre_eV": null, "lower_mark_eV": null, "upper_mark_eV": -2.9}, "P 3p": {"electrons_per_atom": 2.9, "centre_eV": null, "lower_mark_eV": null, "upper_mark_eV": -2.4}, "S 3p": {"electrons_per_atom": 4.6, "centre_eV": -1.98, "lower_mark_eV": -5.8, "upper_mark_eV": -0.2}}, "shares_within_0.3_eV_of_the_valence_band_top_percent": {"S 3p": 94, "P 3p": 2, "the rest": 4}, "shares_within_0.3_eV_of_the_conduction_band_bottom_percent": {"S 3p": 52, "Ge 4s": 30, "P 3p": 4, "Ge 4p": 1, "the rest": 13}, "shares_of_the_highest_filled_state_percent": {"S 3p": 95, "P 3p": 1, "the rest": 4}, "shares_of_the_lowest_empty_state_percent": {"S 3p": 51, "Ge 4s": 31, "P 3p": 2, "the rest": 16}}, "ground_state": {"method": "r²SCAN+rVV10", "program": "our DFT code", "energy_above_hull_meV_per_atom": 0, "magnetic_order": "none"}, "notes_on_the_results": {"notes": ["Part of Ge 4p lies far down, among the s bands, which pull its lower mark down to −13.7 eV, and can pull its centre too, which comes out at −6.57 eV, so neither is given as a value.", "Part of P 3p lies far down, among the s bands, which pull its lower mark down to −12.8 eV, and can pull its centre too, which comes out at −6.63 eV, so neither is given as a value.", "The highest energy at which Cs 5p holds most of the states is −6.65 eV, and the next band begins 1.35 eV above that."]}, "run_times": {"this_property": ["Our DFT code, r²SCAN+rVV10 single point with density of states (42 atoms, 4×4×4 k-mesh, 8×8×8 k-mesh for the density of states): 7.4 min on 16 vCPUs (AMD EPYC)."]}}